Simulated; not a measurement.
{"formula": "Cu2C5NH4SBr", "space_group": "Pc", "property": "electric field gradients and quadrupole couplings", "method": {"name": "r²SCAN", "program": "dft", "known_error": "In our tests on 74 crystals, 83 quadrupole couplings of various elements lay typically 10% from the measured ones, and within 25% four times in five, though small ones can be far off."}, "notes": ["The gradients are for atoms at rest. Vzz is the tensor's principal value of largest size. A coupling is the size of eQVzz/h, for the isotope's tabulated quadrupole moment Q (Stone, IAEA, INDC(NDS)-0833, 2021). A site's number counts its element's sites in the structure's order.", "Our tests had no ²H, and no ¹⁴N in a molecule. Where water or a CH₃, NH₃ or NH₄ group turns, a measured coupling is an average, and can be far smaller.", "The remaining notes are on the crystal's structure and ground state.", "r²SCAN binds monovalent Cu in halides too weakly against divalent Cu and the metal, by 0.3 to 0.5 eV for each Cu atom in our tests against measurement. So it makes the real CuCl, CuBr and CuI unstable, and halides with less Cu too stable.", "r²SCAN puts Cu's and Ag's filled d levels too high, so such a compound's gap is typically 0.6 to 1.1 eV too narrow, and can close."], "caution": "Some of these results are doubtful; see the notes after them.", "values": {"sites": {"N": {"Vzz_1e21_V_per_m2": -6.06, "asymmetry": 0.06, "isotope": "14N", "quadrupole_coupling_size_MHz": 3.0, "highest_NQR_line_MHz": 2.29}, "H1": {"Vzz_1e21_V_per_m2": 2.82, "asymmetry": 0.07, "isotope": "2H", "quadrupole_coupling_size_MHz": 0.195, "highest_NQR_line_MHz": 0.149}, "H2": {"Vzz_1e21_V_per_m2": 2.78, "asymmetry": 0.08, "isotope": "2H", "quadrupole_coupling_size_MHz": 0.192, "highest_NQR_line_MHz": 0.148}, "H3": {"Vzz_1e21_V_per_m2": 2.89, "asymmetry": 0.06, "isotope": "2H", "quadrupole_coupling_size_MHz": 0.199, "highest_NQR_line_MHz": 0.153}, "H4": {"Vzz_1e21_V_per_m2": 2.78, "asymmetry": 0.09, "isotope": "2H", "quadrupole_coupling_size_MHz": 0.192, "highest_NQR_line_MHz": 0.148}, "Cu1": {"Vzz_1e21_V_per_m2": -6.79, "asymmetry": 0.74, "Vzz_axis": "along b", "isotope": "63Cu", "quadrupole_coupling_size_MHz": 36.1, "highest_NQR_line_MHz": 19.7}, "Cu2": {"Vzz_1e21_V_per_m2": 9.67, "asymmetry": 0.2, "Vzz_axis": "at 86° to its shortest bond (to S)", "isotope": "63Cu", "quadrupole_coupling_size_MHz": 51.4, "highest_NQR_line_MHz": 25.9}, "C1": {"Vzz_1e21_V_per_m2": 2.52, "asymmetry": 0.18}, "C2": {"Vzz_1e21_V_per_m2": 2.84, "asymmetry": 0.83}, "C3": {"Vzz_1e21_V_per_m2": 2.45, "asymmetry": 0.19}, "C4": {"Vzz_1e21_V_per_m2": 3.01, "asymmetry": 0.87}, "C5": {"Vzz_1e21_V_per_m2": -2.95, "asymmetry": 0.78}, "S": {"Vzz_1e21_V_per_m2": 17.0, "asymmetry": 0.39, "isotope": "33S", "quadrupole_coupling_size_MHz": 28.6, "highest_NQR_line_MHz": 14.6}, "Br": {"Vzz_1e21_V_per_m2": 14.7, "asymmetry": 0.71, "isotope": "79Br", "quadrupole_coupling_size_MHz": 110, "highest_NQR_line_MHz": 59.5}}}, "structure": {"cell": {"a": 3.937, "b": 7.891, "c": 11.72, "beta": 94.22}, "sites": [["N", "2a", 0, 0.2384, 0], ["H", "2a", 0.173, 0.3768, 0.3935], ["H", "2a", 0.2015, 0.315, 0.8509], ["H", "2a", 0.7372, 0.4905, 0.2074], ["H", "2a", 0.7903, 0.1913, 0.1537], ["Cu", "2a", 0.0133, 0.0076, 0.4692], ["Cu", "2a", 0.4612, 0.1301, 0.6661], ["C", "2a", 0.084, 0.4689, 0.453], ["C", "2a", 0.1012, 0.3596, 0.9293], ["C", "2a", 0.8431, 0.4577, 0.1276], ["C", "2a", 0.8717, 0.2898, 0.0976], ["C", "2a", 0.9552, 0.417, 0.5552], ["S", "2a", 0.946, 0.2024, 0.5991], ["Br", "2a", 0.4595, 0.0547, 0.328]], "relaxed_in": "r²SCAN", "starting_structure": "a measured one from the Crystallography Open Database"}, "ground_state": {"method": "r²SCAN", "program": "dft", "energy_above_hull_meV_per_atom": 233, "magnetic_order": "none"}, "notes_on_the_results": {"notes": ["By Löwdin's projections, Cu1's d orbitals hold 9.80 electrons, and dxy + dx²−y² − (dxz + dyz)/2 − dz² is +0.06, with z along the axis of Vzz; Cu2's d orbitals hold 9.82 electrons, and dxy + dx²−y² − (dxz + dyz)/2 − dz² is −0.03, with z along the axis of Vzz. These counts move charge from anions to cations, so they compare only between sites with like neighbours, and to about 0.03 electron. A positive imbalance makes Vzz more positive, but uneven p orbitals, which aren't counted, often outweigh it.", "Where the asymmetry is near 1, Vzz's sign and axis say little."]}, "run_times": {"this_property": ["r²SCAN single point with electric field gradients (28 atoms, 120 k-points): 21 s on 16 vCPUs (AMD EPYC).", "r²SCAN single point (28 atoms, 120 k-points): 25 s on 16 vCPUs (AMD EPYC).", "Together these used 12 vCPU-minutes."]}}